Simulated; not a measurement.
{"formula": "Ta2Mn5AlB2", "space_group": "P4/mbm", "property": "relaxed structure and formation energy", "method": {"name": "r²SCAN", "program": "dft", "known_error": "On magnetic metals in our tests, it missed measured formation enthalpies by 0.08 eV per atom and volumes by 2% on average. Its competing phases and elements may have used any of our builds. Put on one zero, their energies agreed within 0.13 meV per atom in nine of ten, but about one magnetic run in fifty ended in another state."}, "notes": ["A learned potential took the relaxation's first steps, and DFT finished it. No distortion of lower symmetry was looked for, except any that an order of spins or orbitals brings, so the crystal may be unstable against one.", "The values with spin–orbit coupling rest on a further run, with no atom moved and the spins started along c. All the others leave it out.", "The hull is built from a list of measured and predicted phases of these elements, in the same method. Most of those were relaxed by a learned potential and then loosely by DFT, which in a few left the potential's cell as it was.", "In our tests the cohesive energies of 22 transition metals missed by 0.4 eV per atom on average, and a compound carries its elements' errors in proportion.", "The states at the Fermi level are averaged over about 0.1 eV.", "A label such as Mn1 counts that element's sites, in the structure's order.", "Our list of phases has no other structure of this formula, so none was compared.", "r²SCAN can give a metal moments that are too large, or that the real one lacks, and can choose the wrong order."], "caution": "Some of these results are doubtful; see the notes after them.", "structure": {"cell": {"a": 8.594, "c": 3.151}, "sites": [["Ta", "4g", 0.1751, 0.6751, 0], ["Mn", "2c", 0, 0.5, 0.5], ["Mn", "8j", 0.0679, 0.2212, 0.5], ["Al", "2a", 0, 0, 0], ["B", "4g", 0.3799, 0.8799, 0]], "relaxed_in": "r²SCAN", "before_relaxation": {"source": "a calculated one from the Alexandria database", "space_group": "P4/mbm", "cell": {"a": 8.701, "c": 3.049}, "sites": [["Ta", "4g", 0.1758, 0.6758, 0], ["Mn", "2c", 0, 0.5, 0.5], ["Mn", "8j", 0.0677, 0.22, 0.5], ["Al", "2a", 0, 0, 0], ["B", "4g", 0.3777, 0.8777, 0]]}}, "values": {"formation_energy_eV_per_atom": -0.345, "energy_above_hull_meV_per_atom": 84, "cohesive_energy_eV_per_atom": 5.15, "band_gap_eV": 0.0, "states_at_fermi_level_per_eV_per_atom": 0.37, "unenhanced_sommerfeld_coefficient_mJ_per_K2_per_mol_of_atoms": 0.88, "density_g_per_cm3": 9.78, "volume_Å3_per_atom": 11.64, "magnetic_order": "ferromagnetic", "kind_of_order_is_decided_in_this_method": false, "net_moment_μB_per_formula_unit": 7.39, "formation_energy_with_spin_orbit_eV_per_atom": -0.347, "band_gap_with_spin_orbit_eV": 0.0, "states_at_fermi_level_with_spin_orbit_per_eV_per_atom": 0.35, "dimensions_of_bonding": 3, "is_polar": false, "nearest_neighbours_Å": {"Mn–B": 2.13, "Ta–B": 2.49, "Mn–Al": 2.54}, "neighbours": {"Ta": "3 B (1 at 2.49 and 2 at 2.58 Å), 10 Mn (2 at 2.65, 4 at 2.74 and 4 at 2.76 Å), 2 Ta at 3.15 Å and 2 Al at 3.17 Å", "Mn1": "4 B at 2.15 Å, 4 Mn at 2.47 Å and 4 Ta at 2.65 Å", "Mn2": "2 B at 2.13 Å (95° apart), 4 Mn (1 at 2.47, 1 at 2.56 and 2 at 2.81 Å), 2 Al at 2.54 Å and 4 Ta (2 at 2.74 and 2 at 2.76 Å)", "Al": "8 Mn at 2.54 Å, 2 Al at 3.15 Å and 4 Ta at 3.17 Å", "B": "6 Mn (4 at 2.13 and 2 at 2.15 Å) and 3 Ta (1 at 2.49 and 2 at 2.58 Å)"}, "lowest_mixture_of_other_formulas": [{"formula": "Mn3Al", "space_group": "I4/mmm", "share_of_atoms": 0.4, "formation_energy_eV_per_atom": -0.186, "structure_is_from": "our own calculations"}, {"formula": "TaB", "space_group": "Cmcm", "share_of_atoms": 0.4, "formation_energy_eV_per_atom": -0.884, "structure_is_from": "the Materials Project"}, {"formula": "Mn", "share_of_atoms": 0.2}], "energy_above_that_mixture_meV_per_atom": 84}, "notes_on_the_results": {"notes": ["The formation energy is relative to bcc Ta, antiferromagnetic δ-Mn (lower in r²SCAN than its usual form), fcc Al and α-rhombohedral B.", "The magnetic order is undecided, since the lowest states are too close to rank with confidence."]}, "run_times": {"relaxation_and_ground_state": ["The learned potential PET-OMat, first guess at the structure, which DFT may not use (20 atoms): 11 s on 4 vCPUs (AMD EPYC).", "r²SCAN single point, 2 runs (20 atoms, spin-polarised): 76 s (40 k-points) and 97 s (144 k-points, light settings) on 4 vCPUs (Intel Xeon).", "r²SCAN single point (40 atoms, 96 k-points, spin-polarised, light settings): 17 min on 32 vCPUs (Intel Xeon).", "r²SCAN single point (20 atoms, 112 k-points, spin-polarised, light settings): 1.9 min on 16 vCPUs (Intel Xeon).", "r²SCAN relaxation, 6 runs (spin-polarised): from 40 s (20 atoms, 162 k-points, 8 steps) to 2.8 min (40 atoms, 96 k-points, 11 steps) on 16 vCPUs, summing to 8.0 min.", "r²SCAN single point, 4 runs (20 atoms, light settings): from 23 s (144 k-points) to 51 s (144 k-points, spin-polarised) on 4 vCPUs (Intel Xeon), summing to 2.7 min.", "r²SCAN single point, 17 runs (spin-polarised): from 9 s (20 atoms, 144 k-points, light settings) to 4.5 min (40 atoms, 192 k-points) on 16 vCPUs, summing to 12 min.", "r²SCAN single point, with its SCF unconverged (40 atoms, 96 k-points, spin-polarised, light settings): 11 min on 16 vCPUs (Intel Xeon).", "r²SCAN single point with band energies (20 atoms, 352 k-points, bands at 125 k-points, spin-polarised): 49 s on 16 vCPUs (Intel Xeon).", "r²SCAN single point with density of states (20 atoms, 108 k-points, 864-point k-mesh for the density of states, spin-polarised): 29 s on 16 vCPUs (Intel Xeon).", "r²SCAN+SOC single point with density of states (20 atoms, 108 k-points, 864-point k-mesh for the density of states): 61 s on 16 vCPUs (AMD EPYC).", "Together these used 19 vCPU-hours."]}}